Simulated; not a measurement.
{"formula": "Zr2Ta3Fe", "space_group": "P6_3/mmc", "property": "magnetic ordering temperature, exchange couplings and magnons", "method": {"name": "r²SCAN linear response, with a classical Monte Carlo", "program": "The DFT code and UppASD 6.0.2"}, "notes": ["The spins are turned slightly, with all the electrons free to relax, and the energy is mapped on E = −Σ J e·e over pairs of unit vectors, so a positive J favours parallel spins.", "The Curie–Weiss temperature is much rougher than an ordering temperature, and can have the wrong sign where couplings compete.", "A coupling's neighbours are the number of such pairs that an atom of its first site has, on average.", "The values leave out spin–orbit coupling.", "The remaining notes are on the crystal's structure and ground state.", "r²SCAN puts the magnetic metals Cr, Fe and Co too low in energy beside many of their compounds, so one that has been made can seem unstable, most of all where that element is among its competing phases.", "r²SCAN can give a metal moments that are too large, or that the real one lacks, and can choose the wrong order."], "caution": "Some of these results are doubtful; see the notes after them.", "structure": {"cell": {"a": 5.623, "c": 8.221}, "sites": [["Zr", "4f", "1/3", "2/3", 0.0622], ["Ta", "6h", 0.8339, 0.6678, 0.25], ["Fe", "2a", 0, 0, 0]], "relaxed_in": "r²SCAN", "starting_structure": "a calculated one from the Alexandria database"}, "values": {"curie_temperature_K": 198, "mean_field_temperature_K": 275, "curie_weiss_temperature_K": 275, "model_keeps_the_order": true, "magnon_bandwidth_meV": 160, "mean_spins_by_hirshfeld_partitioning_μB": {"Fe": 1.48}, "chief_couplings": [{"pair": "Fe–Fe", "distance_Å": 4.11, "neighbours": 2, "J_meV": 16.2}, {"pair": "Fe–Fe", "distance_Å": 5.62, "neighbours": 6, "J_meV": 5.9}, {"pair": "Fe–Fe", "distance_Å": 6.97, "neighbours": 12, "J_meV": 0.9}, {"pair": "Fe–Fe", "distance_Å": 9.74, "neighbours": 6, "J_meV": -0.41}, {"pair": "Fe–Fe", "distance_Å": 10.57, "neighbours": 12, "J_meV": -0.21}]}, "ground_state": {"method": "r²SCAN", "program": "dft", "energy_above_hull_meV_per_atom": 23, "magnetic_order": "ferrimagnetic"}, "notes_on_the_results": {"notes": ["In this calculation it is a metal. The moments on Zr (0.23 μB) and Ta (0.27 μB) count as induced, and not as spins. Induced moments are by Hirshfeld's partitioning. The spins of Fe are given the atoms' own moments, by Hirshfeld's partitioning, since the DFT code's figure for the moment that turns with each is much smaller, or of the other sign. The magnons depend on that choice, and are rough.", "All of one atom's couplings add up to: Fe +71.2 meV. The model fades them out between 12 and 24 Å, and each sum is of the faded ones, though the chief couplings are given whole.", "In the model this order is stable against every small turn, so no spiral, canting or other order lies lower.", "The magnons are from linear spin-wave theory without anisotropy, and the stiffness D of ħω = Dq² is 2710 meV Å², the geometric mean of three principal values that run from 1900 to 3300. That is an exchange stiffness A of 1.9 pJ/m. The stiffness is for the crystal's own net moment, which is 0.13 times the sum of the model's spins. With the two so far apart, neither stiffness is given as a value. The higher magnons would be broadened by the electrons' spin flips.", "The response is on a k-mesh of 486 points, with a smearing of 0.1 eV.", "A metal's distant couplings converge slowly. In our test on 142 metals of up to 16 atoms, by the force theorem, a k-mesh 1.5 times as fine, with the couplings faded out by 36 Å, changed the mean-field temperature by a median 1%. It changed those stiffnesses and magnon speeds that we would give as values by a median 3%, and one in ten by over 14%, and it reversed the order's stability against small turns in 9 of the metals."]}, "run_times": {"this_property": ["r²SCAN single point (12 atoms, 100 k-points, spin-polarised, light settings): 17 s on 4 vCPUs (AMD EPYC).", "r²SCAN single point with exchange couplings (12 atoms, 486 k-points, spin-polarised): 4.2 min on 16 vCPUs (Intel Xeon).", "UppASD, classical Heisenberg Monte Carlo temperature scan with the model's ground state and spin waves (2 spins and 526 couplings per cell, supercells of some thousands of spins): 4.6 min on 2 vCPUs (AMD EPYC).", "Together these used 78 vCPU-minutes."]}}